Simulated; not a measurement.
{"formula": "CaMgBe2H8", "space_group": "P-3", "property": "refractive index and optical absorption", "method": {"name": "r²SCAN by independent particles, moved to HSE06's gap, without excitons, local fields, phonons or spin–orbit coupling", "program": "dft", "known_error": "In our tests on 54 crystals with direct gaps over 1.2 eV, it missed the refractive index measured below the gap by 3% on average, while Abbe numbers were about a quarter too high, and absorption near the edge was often only half the measured."}, "notes": ["Coordinates of k are in the reciprocal axes of the conventional cell.", "The remaining notes are on the crystal's structure and ground state.", "The gap in r²SCAN is typically 20 to 30% too narrow, by our tests."], "structure": {"cell": {"a": 4.401, "c": 6.648}, "sites": [["Ca", "1a", 0, 0, 0], ["Mg", "1b", 0, 0, 0.5], ["Be", "2d", "1/3", "2/3", 0.2494], ["H", "2d", "1/3", "2/3", 0.0351], ["H", "6g", 0.0495, 0.3377, 0.3059]], "relaxed_in": "r²SCAN", "starting_structure": "a calculated one from the Alexandria database"}, "values": {"refractive_index_at_long_wavelengths": 1.82, "electronic_permittivity": 3.31, "refractive_index_at_589_nm": 1.86, "birefringence_at_long_wavelengths": 0.003, "birefringence_at_589_nm": 0.002, "abbe_number": 28, "onset_of_direct_absorption_at_1_per_μm_eV": 5.52, "onset_above_band_gap_eV": 0.33, "onset_of_direct_absorption_at_10_per_μm_eV": 5.58, "direct_absorption_at_589_nm_per_μm": 0, "efficiency_of_an_ideal_solar_cell_0.5_μm_thick_by_direct_absorption_percent": 0.0}, "ground_state": {"method": "r²SCAN", "program": "dft", "energy_above_hull_meV_per_atom": 5, "magnetic_order": "none"}, "notes_on_the_results": {"notes": ["Every transition is moved up by 0.70 eV, which makes the least direct gap 5.52 eV, as in HSE06. The band gap in HSE06 is 5.19 eV, and without phonons nothing is absorbed between the two.", "The transition across r²SCAN's least direct gap, at a point near k = (0.2, −0.18, 0.27), is weak: its Kane energy 2|p|²/m is 0.97 eV, as a mean over polarisations (0.94 across c and 1.0 along c). The first transition at that point whose mean Kane energy is 1 eV or more lies 0.48 eV higher. But absorption is strong just above that gap, so the transition across the least direct gap doesn't describe the edge.", "Up to 13 eV, the mean ε₂, smoothed by 0.1 eV, has peaks of 5.2 at 6.8 eV, 5.2 at 8.1 eV and 4.6 at 9.5 eV.", "The onsets share the error of HSE06's gap. In our tests on crystals other than halides to which it gave 4 to 6 eV, HSE06 missed 14 measured band gaps by 0.4 eV on average, nearly always too narrow, and 28 edges of absorption by as much, either way."]}, "run_times": {"this_property": ["HSE06 single point with band energies (12 atoms, 48 k-points, bands at 6 k-points): 6 s on 16 vCPUs (AMD EPYC).", "r²SCAN single point with independent-particle optics (12 atoms, 192 k-points, 50 bands, k·p interpolation between the k-points): 15 s on 4 vCPUs (AMD EPYC).", "r²SCAN single point with independent-particle optics (12 atoms, 192 k-points, 1 k-point for the optics, 25 empty bands): 5 s on 4 vCPUs (AMD EPYC).", "Together these used 2.9 vCPU-minutes."]}}